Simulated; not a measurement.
{"formula": "Mg3Rh2Pt", "space_group": "P-3m1", "property": "electric field gradients and quadrupole couplings", "method": {"name": "r²SCAN", "program": "dft", "known_error": "These runs use's own PAW data, which differ from the ground state's."}, "notes": ["The gradients are for atoms at rest. Vzz is the tensor's principal value of largest size. A coupling is the size of eQVzz/h, for the isotope's tabulated quadrupole moment Q (Stone, IAEA, INDC(NDS)-0833, 2021). A site's number counts its element's sites in the structure's order.", "Spin–orbit coupling is left out, which can move the gradients at and beside Pt. In our tests it moved some heavy elements' by next to nothing, and Bi's in Bi₂Se₃ by over half.", "We haven't compared a gradient at Pt with measurement, so the known error doesn't cover it."], "caution": "Some of these results are doubtful; see the notes after them.", "structure": {"cell": {"a": 4.384, "c": 10.741}, "sites": [["Mg", "2c", 0, 0, 0.2478], ["Mg", "2d", "1/3", "2/3", 0.0811], ["Mg", "2d", "1/3", "2/3", 0.5832], ["Rh", "1a", 0, 0, 0], ["Rh", "1b", 0, 0, 0.5], ["Rh", "2d", "1/3", "2/3", 0.8324], ["Pt", "2d", "1/3", "2/3", 0.3332]], "relaxed_in": "r²SCAN", "starting_structure": "a guess, made by putting other elements into another crystal's structure, and relaxing or resizing it with learned potentials"}, "values": {"sites": {"Mg1": {"Vzz_1e21_V_per_m2": 0.04}, "Mg2": {"Vzz_1e21_V_per_m2": -0.04}, "Mg3": {"Vzz_1e21_V_per_m2": 0.0}, "Rh1": {"Vzz_1e21_V_per_m2": null}, "Rh2": {"Vzz_1e21_V_per_m2": -0.27, "asymmetry": 0.0}, "Rh3": {"Vzz_1e21_V_per_m2": 0.05, "asymmetry": 0.0}, "Pt": {"Vzz_1e21_V_per_m2": 0.44, "asymmetry": 0.0, "Vzz_axis": "along c (towards a neighbouring Mg)"}}}, "ground_state": {"method": "r²SCAN", "program": "dft", "energy_above_hull_meV_per_atom": 0, "magnetic_order": "none"}, "notes_on_the_results": {"notes": ["In 10²¹ V/m², Vzz comes out as −0.05 (asymmetry 0.00) at Rh1. That isn't given as a value, since it changes much with the k-points.", "At Pt, a coarser mesh of k-points changes the gradient by 7%.", "By Löwdin's projections in the DFT code, Pt's d orbitals hold 9.41 electrons, and dxy + dx²−y² − (dxz + dyz)/2 − dz² is 0.00, with z along the axis of Vzz. These counts move charge from anions to cations, so they compare only between sites with like neighbours, and to about 0.03 electron. A positive imbalance makes Vzz more positive, but uneven p orbitals, which aren't counted, often outweigh it.", "At Mg3, Vzz is under 0.005 in size, and is counted as zero.", "The gradient at Pt is what is left of large parts that cancel.", "At Mg1, Mg2, Rh2 and Rh3, a coarser mesh of k-points may change the gradient by up to a quarter, or by 0.04 × 10²¹ V/m² where it is small.", "At Mg1 the asymmetry comes out as 0.00, and 25Mg's coupling and highest NQR line as 0.181 and 0.054 MHz. Only Vzz is given as a value, and it shows only that the gradient is near zero, since in a metal so small a one may be mostly the k-mesh's noise.", "At Mg2 the asymmetry comes out as 0.00, and 25Mg's coupling and highest NQR line as 0.169 and 0.051 MHz. Only Vzz is given as a value, and it shows only that the gradient is near zero, since in a metal so small a one may be mostly the k-mesh's noise.", "The remaining notes are on the crystal's structure and ground state.", "Learned potentials relaxed some other structures of this formula and put them higher, and DFT didn't calculate them, so one may still be lower."]}, "run_times": {"this_property": ["r²SCAN single point with electric field gradients (12 atoms, 1,125 k-points): 77 s on 4 vCPUs (Intel Xeon).", "r²SCAN single point with electric field gradients on a coarser k-mesh as a check (12 atoms, 605 k-points): 20 s on 4 vCPUs (Intel Xeon).", "r²SCAN single point (12 atoms, 605 k-points): 30 s on 4 vCPUs (Intel Xeon).", "Together these used 8.5 vCPU-minutes."]}}